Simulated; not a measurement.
{"formula": "Ag5VS4F2", "space_group": "Amm2", "property": "Seebeck coefficient against doping and temperature", "of": {"carriers": "holes"}, "method": {"name": "Boltzmann equation at a constant relaxation time, on r²SCAN's bands with spin–orbit coupling", "program": "The DFT code and BoltzTraP2 26.3.1", "known_error": "In our tests on 18 doped crystals with gaps under 1 eV in r²SCAN, it missed 76 measured coefficients by 24 μV/K in the median, and nine in ten by under 100."}, "notes": ["BoltzTraP2 interpolated the bands from 279 k-points that symmetry leaves distinct, and misses further points near the edges by about 2 meV.", "Each mass is that of one parabolic band with as many holes and the same conductivity or Seebeck coefficient. Those are of the holes alone, and count the undoped crystal's own among them.", "The values without an axis are for grains of all orientations side by side.", "While one sign of carrier conducts, the coefficient depends on how the relaxation time changes with energy, and not on its length. The second set of values has scattering in proportion to the density of states, which in doped crystals missed measurements by more, nearly always falling short, and sometimes had the wrong sign.", "Doping only moves the Fermi level in the static crystal's bands, which is crude at 10²¹ per cm³. Phonon drag and polarons are left out, and whether the crystal can be so doped or so heated isn't calculated.", "The remaining notes are on the crystal's structure and ground state.", "r²SCAN puts Cu's and Ag's filled d levels too high, so such a compound's gap is typically 0.6 to 1.1 eV too narrow, and can close."], "caution": "Some of these results are doubtful; see the notes after them.", "structure": {"cell": {"a": 6.913, "b": 11.184, "c": 5.92}, "sites": [["Ag", "2a", 0, 0, 0], ["Ag", "8f", 0.2535, 0.1921, 0.4691], ["V", "2b", 0.5, 0, 0.9067], ["S", "4c", 0.2475, 0, 0.6884], ["S", "4e", 0.5, 0.1558, 0.125], ["F", "4d", 0, 0.186, 0.1928]], "relaxed_in": "r²SCAN", "starting_structure": "a calculated one, made by putting other elements into a structure from the Materials Project or the Crystallography Open Database and relaxing it with the learned potential PET-OMat"}, "values": {"net_doping_per_cm3": [1e+18, 1e+19, 1e+20, 1e+21], "seebeck_coefficient_microvolt_per_K": {"300 K": [632, 434, 239, 72], "600 K": [134, 442, 316, 135], "900 K": [30, 107, 323, 175]}, "seebeck_coefficient_with_scattering_by_density_of_states_microvolt_per_K": {"300 K": [582, 386, 197, 33], "600 K": [-247, 202, 267, 93], "900 K": [-188, -154, 182, 136]}, "seebeck_coefficient_by_axis_microvolt_per_K": {"a": {"300 K": [617, 419, 223, 45], "600 K": [207, 433, 287, 101], "900 K": [82, 150, 302, 147]}, "b": {"300 K": [655, 457, 260, 92], "600 K": [116, 461, 343, 160], "900 K": [6, 91, 342, 195]}, "c": {"300 K": [638, 441, 246, 85], "600 K": [77, 436, 326, 143], "900 K": [9, 86, 324, 178]}}, "conductivity_over_relaxation_time_1e18_per_ohm_m_s": {"300 K": [0.03, 0.3, 2.9, 24], "600 K": [0.13, 0.28, 2.4, 21], "900 K": [0.9, 0.92, 2.2, 18]}, "conductivity_over_relaxation_time_by_axis_1e18_per_ohm_m_s": {"a": {"300 K": [0.042, 0.41, 4.0, 26], "600 K": [0.13, 0.32, 2.8, 20], "900 K": [0.8, 0.84, 2.2, 16]}, "b": {"300 K": [0.021, 0.21, 2.2, 22], "600 K": [0.12, 0.24, 2.1, 21], "900 K": [0.94, 0.94, 2.2, 20]}, "c": {"300 K": [0.026, 0.26, 2.6, 24], "600 K": [0.14, 0.27, 2.3, 21], "900 K": [0.97, 0.97, 2.2, 19]}}, "undoped_seebeck_coefficient_microvolt_per_K": {"300 K": 78, "600 K": 40, "900 K": 21}, "undoped_seebeck_coefficient_with_scattering_by_density_of_states_microvolt_per_K": {"300 K": -554, "600 K": -287, "900 K": -191}, "undoped_seebeck_coefficient_by_axis_microvolt_per_K": {"a": {"300 K": 295, "600 K": 122, "900 K": 74}, "b": {"300 K": -10, "600 K": 18, "900 K": -3}, "c": {"300 K": -84, "600 K": -16, "900 K": 1}}, "undoped_conductivity_over_relaxation_time_1e18_per_ohm_m_s": {"300 K": 0.00073, "600 K": 0.13, "900 K": 0.9}, "undoped_conductivity_over_relaxation_time_by_axis_1e18_per_ohm_m_s": {"a": {"300 K": 0.00082, "600 K": 0.13, "900 K": 0.8}, "b": {"300 K": 0.00058, "600 K": 0.12, "900 K": 0.94}, "c": {"300 K": 0.00078, "600 K": 0.14, "900 K": 0.97}}, "undoped_carriers_of_each_sign_per_cm3": {"300 K": 1.2e+16, "600 K": 2.5e+18, "900 K": 2e+19}, "fermi_level_below_the_valence_band_top_eV": {"300 K": [-0.13, -0.07, 0.0, 0.11], "600 K": [-0.25, -0.19, -0.07, 0.09], "900 K": [-0.28, -0.26, -0.15, 0.05]}, "conductivity_mass_in_electron_masses": {"300 K": [0.95, 0.95, 0.96, 1.2], "600 K": [1.2, 1.2, 1.2, 1.4], "900 K": [1.4, 1.4, 1.4, 1.5]}, "seebeck_mass_in_electron_masses": {"300 K": [2.9, 2.9, 2.9, 2.5], "600 K": [2.7, 2.7, 2.7, 2.6], "900 K": [2.6, 2.6, 2.6, 2.6]}, "highest_power_factor_over_relaxation_time_1e10_W_per_m_K2_s": {"300 K": 19, "600 K": 39, "900 K": 56}, "doping_at_that_power_factor_per_cm3": {"300 K": 3e+20, "600 K": 7e+20, "900 K": 1e+21}, "seebeck_coefficient_at_that_power_factor_microvolt_per_K": {"300 K": 162, "600 K": 165, "900 K": 175}, "gap_of_these_bands_eV": 0.43}, "ground_state": {"method": "r²SCAN", "program": "dft", "energy_above_hull_meV_per_atom": 197, "magnetic_order": "none"}, "notes_on_the_results": {"notes": ["The undoped crystal's own electrons and holes change the coefficient by 10 μV/K or more up to 10¹⁹ per cm³ at 600 K and up to 10²⁰ at 900 K, and the second set's often at heavier doping and lower temperature too. Those values hang on the gap, and on giving electrons and holes the same relaxation time. r²SCAN usually makes a gap too narrow. HSE06 gives these bands a gap of 1.10 eV.", "The bands have a gap of 0.43 eV, against a gap of 0.45 eV without spin–orbit coupling.", "Within 0.3 eV of their top, the valence bands have maxima at a point near k = (0, 0.83, 0.33) (2 valleys, in one spin–orbit branch), at a point near k = (0, 0.99, 0.32) (2 valleys, in one spin–orbit branch, 0.01 eV lower), at a point near k = (0.5, 0, 0.64) (2 valleys, 0.01 eV lower), at the zone-boundary point k = (0, 1, 0) (one valley, in one spin–orbit branch, 0.14 eV lower) and further off at other points. Here k is in the reciprocal axes of the conventional cell. Valleys with a barrier of under 15 meV between them count as one. Where the coupling parts the spins, a valley that is named for a point may lie beside it.", "The undoped values hang on the gap, and the coefficient above all on the assumption that electrons and holes have the same relaxation time. At 300, 600 and 900 K the two sets disagree even in its sign, so the bands alone don't settle it. At 300 K they hold only for a perfect crystal, since a real one's defects can outnumber so few carriers.", "The highest power factor is sought among the dopings of 10¹⁷ to 10²¹ per cm³ that give the coefficient the carriers' own sign, and leave the Fermi level within 0.5 eV of the gap. At 900 K it is still rising at one of those limits."]}, "run_times": {"this_property": ["r²SCAN+SOC single point with band energies, 3 runs (12 atoms, 96 k-points): from 27 s (bands at 40 k-points) to 70 s (bands at 166 k-points) on 16 vCPUs (AMD EPYC), summing to 2.4 min.", "BoltzTraP2, band interpolation and Boltzmann transport (12 atoms, 18 bands, 279 irreducible k-points): 6 s on 4 vCPUs (AMD EPYC).", "BoltzTraP2, band interpolation and search for valleys (12 atoms, 18 bands, 279 irreducible k-points): 3 s on 4 vCPUs (AMD EPYC).", "Together these used 39 vCPU-minutes."]}}